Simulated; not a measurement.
{"formula": "Ag6ZnGa2", "space_group": "C2/m", "property": "orbital make-up of the electronic states", "method": {"name": "r²SCAN, with Löwdin's projections of the states", "program": "our DFT code", "known_error": "In our tests on 61 crystals, our DFT code and VASP agreed within 0.05 eV on a centre and 1 point on a share nine times in ten, but another choice of orbitals often changes a share by 10 to 60% of itself, and typically moves a centre by 0.1 eV, or by 0.3 for an early metal's d and 0.7 for a metal's p."}, "notes": ["Our DFT code projects the states on free atoms' orbitals, made orthogonal by Löwdin's method, and our own script averages over energy, so counts and shares are approximate.", "A shell's centre is the mean energy of the middle 80% of its filled states, over all its element's atoms, and its marks are the means around their 10% and 90% points. Its count includes its share of the bonds, so a formally empty shell has one too.", "In our tests against measurement (in arXiv:1505.05245 and arXiv:2007.11150), r²SCAN put the d states of Zn and Cd 1.6 to 3.2 eV too high.", "Energies are from the Fermi level, and states are counted down to −12 eV, or −17 for Zn 3d, Ga 4s and Ga 4p. A shell may have gaps between its marks, so its centre is a mean and needn't be a level. Weight in a distant band can pull a mark far out, and the centre too.", "Densities of states are of both spins, and are converged to about 5%, except beside narrow peaks and in dips. Those at the Fermi level are averaged over about 0.1 eV, so beside a steep edge they take in its tail."], "caution": "Some of these results are doubtful; see the notes after them.", "values": {"filled_shells": {"Ag 4d": {"electrons_per_atom": 9.8, "centre_eV": -5.18, "lower_mark_eV": -6.4, "upper_mark_eV": -3.9}, "Zn 3d": {"electrons_per_atom": 10.0, "centre_eV": -7.78, "lower_mark_eV": -7.9, "upper_mark_eV": -7.0}, "Ga 4s": {"electrons_per_atom": 1.4, "centre_eV": -6.48, "lower_mark_eV": -9.5, "upper_mark_eV": -1.3}, "Ga 4p": {"electrons_per_atom": 2.6, "centre_eV": -3.7, "lower_mark_eV": -7.6, "upper_mark_eV": -0.6}}, "states_at_the_fermi_level_per_eV_per_atom": 0.24, "mean_states_per_eV_per_atom_in_ranges_from_the_fermi_level": {"−1.5 to 0 eV": 0.28, "−0.3 to 0 eV": 0.26, "0 to 0.3 eV": 0.22, "0 to 1.5 eV": 0.24}, "shares_at_the_fermi_level_percent": {"Ga 4p": 34, "Ag 4d": 12, "Ga 4s": 9, "the rest": 44}, "states_at_the_fermi_level_per_eV_per_atom_of_its_element": {"Ag 4d": 0.044, "Zn 3d": 0.005, "Ga 4s": 0.1, "Ga 4p": 0.37}}, "structure": {"cell": {"a": 9.757, "b": 4.598, "c": 8.178, "beta": 125.28}, "sites": [["Ag", "4i", 0.2058, 0, 0.883], ["Ag", "4i", 0.3218, 0, 0.3332], ["Ag", "4i", 0.4459, 0, 0.7824], ["Zn", "2a", 0, 0, 0], ["Ga", "4i", 0.1107, 0, 0.4485]], "relaxed_in": "r²SCAN", "starting_structure": "a calculated one from the Alexandria database"}, "ground_state": {"method": "r²SCAN", "program": "our DFT code", "energy_above_hull_meV_per_atom": 48, "magnetic_order": "none"}, "notes_on_the_results": {"notes": ["Within 1.5 eV of the Fermi level the density of states, per eV and atom and averaged over about 0.1 eV, is highest (0.30) at the lower end of that range. Within 1.5 eV of the Fermi level it is lowest (0.22) at +0.20 eV.", "The rest of the states lies in shells that aren't named, such as most elements' outer s, or in no orbital, as between the atoms. At the Fermi level it is so large that the named shells are a poor description. Most metals' empty p shells aren't projected on, so their neighbours' counts and shares take in part of that weight."]}, "run_times": {"this_property": ["Our DFT code, r²SCAN single point with density of states (9 atoms, 9×9×9 k-mesh, 17×17×17 k-mesh for the density of states): 72 s on 16 vCPUs (AMD EPYC)."]}}